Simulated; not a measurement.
{"defect": "a dangling bond on Ge, backed by two Si and one Ge", "passivant": "H", "place": "1.4 Å into the Si₀.₅Ge₀.₅ from interface 1, relaxed Si₀.₅Ge₀.₅(001) under SiO₂", "stack": "SiO₂ on relaxed Si₀.₅Ge₀.₅(001)", "series": ["one dangling bond's passivants (at H107, a dangling bond on Ge, backed by two Si and one Ge) in a stack of SiO₂ on relaxed Si₀.₅Ge₀.₅(001), by the passivant", "H on the dangling bonds in a stack of SiO₂ on relaxed Si₀.₅Ge₀.₅(001)", "H, at the dangling bond that H107 leaves in a stack of SiO₂ on relaxed Si₀.₇₅Ge₀.₂₅(001), and in stacks of the same bonding, by the channel's share of Ge"], "model": "The clean cell has 212 atoms and is 11.1 × 11.1 Å in the plane. It repeats 18 Å of Si₀.₅Ge₀.₅ and 12 Å of amorphous SiO₂, with no vacuum. In the plane the Si₀.₅Ge₀.₅ has r²SCAN's lattice constant (a = 5.550 Å). The alloy is ordered, but its atoms that bond to the film's anions are all Si, and those that bear H are Ge. Its band edges are those of a 16-atom cell, which in r²SCAN lay within 0.06 eV (about 10% of the gap) of the mean of six random 64-atom ones. The film is one small, fully bonded network of about 2.2 g/cm³, which stands in for the glass. The channel's atoms with one, two and three bonds to O number 5, 2 and 1 at interface 1, and 4, 3 and 2 at interface 2. The cell is one of 48 networks that were annealed by switching bonds under a model of springs, with four H atoms on chosen sorts of site. The learned potential PET-MAD relaxed the lowest, and r²SCAN chose among eight for a low energy, a clean gap, a small field in the channel and a usual density. The cell was aged until 47 anneals and pushes with PET-MAD proposed nothing that r²SCAN put 0.01 eV lower. r²SCAN then relaxed its atoms and its period. A real interface has many local structures, and this is only one.", "method": "Plane-wave PAW DFT in our DFT code, with waves that fade out about a cutoff of 510 eV and end at 561, the one k-point (¼, ¼, ¼) and 0.01 eV of Gaussian smearing. The meta-GGA r²SCAN and the screened hybrid HSE06 each relaxed all the atoms, at a fixed lattice. The learned potential PET-MAD, which knows no charge, relaxed 12 starts of the bare defect and 13 with the passivant, and proposed their forms. Rough neutral single points, and then the relaxed states' orbitals, suggested which charges could be stable with the Fermi level between about -1.6 and 2.5 eV on HSE06's scale below. No charge past ±4 was tried, nor past ±2 in a cell that differs from the clean one only by an O atom or an added H. r²SCAN relaxed the likeliest forms, and any that were built by rule, with the charge +1, 0 or −1 when bare and 0 with the passivant. In each charge that the passivated one held, it also relaxed any new form among the lowest two that another learned potential found from those forms and 32 or more distortions. HSE06 relaxed the lowest of them, and further starts. Each charge's lowest state was then solved again with a free spin and a search for lower electronic states. A charge counts only if it stays at the defect, and its periodic images are removed by this study's own solution of Komsa and Pasquarello's model for layered dielectrics. The single points are only of the charges that HSE06 holds. So small a cell can't show a shallow level. A layer's band edges are calculated apart, in the same functional on a k-mesh, and lined up by the potential at its inner atoms. They are the bulk material's, and lack a thin layer's confinement, though a monolayer's are those of the lone sheet. A crystal's have r²SCAN's shift from spin–orbit coupling, which nothing else has, and a glass's lie in the tails of its bands. No energy has vibrations or temperature.", "known_errors": "Against 10 measured activation energies of H₂'s reaction with dangling bonds and of the H's loss, with zero-point terms, HSE06 was 0.35 eV off on average (16% of their size). That missed our marks, but beat predicting no change between like cases. The others' mean misses were: HISS 0.36 eV (17%), r²SCAN 0.39 eV (18%). At the Si and Ge of a channel, its barriers counted from H₂ in the gas were on average 0.33 eV too low (21%), and its energies to free an H atom 0.48 eV too high (18%). Some of the measured barriers count from H₂ dissolved in the oxide, which could move that first error by 0.1 eV (6%) either way. Those are all in Si, SiGe, SiC or SiO₂, and no other material's, passivant's or step's energy was checked. r²SCAN's anharmonic X–H stretches were on average 2.6% from 12 measured ones, some of them on free surfaces. That failed our check, as it did no better between like cases than predicting no change. Against 10 measured levels of dangling bonds at Si and SiC under SiO₂, HSE06 was 0.58 eV off on average (28% of the gap). That failed our check, as it did no better between like cases than predicting no change. On Si its +1/0 levels were on average 0.31 eV too low (28%), and its 0/−1 levels 0.13 eV too high (12%). On SiC those of a C adatom over a second-layer C, which may not be the measured centre, were 2.01 eV too high (62%). Against 46 measured levels of main-group defects in bulk crystals, placed in the middle of such stacks' channels, HSE06 gave a value for 43, and was 0.13 eV off on average (7% of the gap). That missed our marks, but beat predicting no change between like cases. Against 24 measured levels of transition metals placed likewise, HSE06 was 0.18 eV off on average (13% of the gap). That passed our check. Against 9 measured levels in insulators, which are less surely assigned, HSE06 gave a value for 7, and was 0.54 eV off on average (8% of the insulator's calculated gap), mostly too low. That missed our marks, but beat predicting no change between like cases. Against 36 measured valence offsets at insulators, HSE06 was 0.73 eV off on average (36% of their size), mostly too low. That missed our marks, but beat predicting no change between like cases. HSE06's isotropic hyperfine couplings were a median of 22% from 9 measured ones. That missed our marks, but beat predicting no change between like cases. This stack's HSE06 barrier for electrons from Si₀.₅Ge₀.₅ into amorphous SiO₂, as a mean over its interfaces, is 0.82 eV (27%) under one laboratory's measurement. A 4×4 k-mesh moved r²SCAN's formation energies of seven defects by up to 0.03 eV (about 1%) in a stack on Si that is 12 Å wide, and a Si vacancy's by 0.18 eV (about 5%) in one of 11 Å. The search for forms had one round unless the method says two, and it can miss a lower one, above all in a glass. After one round, a harder search put some charge over 0.1 eV lower in r²SCAN in 18 of 70 random defects, by 0.55 eV on average (19% of those formation energies) and up to 1.3. After two, a third round did so in 8 of 50 others, by 0.47 eV on average (23% of those formation energies) and up to 1.0. A state with fewer than two unpaired electrons had our DFT code's light search for lower electronic states, and its standard one lowered none of 180 such states. In 139 defects, VASP's r²SCAN levels on the same structures differed by 0.02 eV on average (0.8% of the first layer's HSE06 gap). In 73 cases drawn at random, a wider search from another seed found a passivated form over 0.1 eV lower in r²SCAN for 21, by up to 3.44 eV (74% of its binding energy). In 69 cases, VASP's r²SCAN binding energy on the same structures differed by 0.03 eV on average (0.5%).", "notes": ["The passivated site is the clean stack's own, which was built round this H.", "In each charge the search preferred forms in which the passivant stays as a cap on that atom. One with other bonds can be lower.", "The lone interstitial: In HSE06's charge +1 it brings the new bonds Si53–H213 and Si62–H213. In HSE06's charge −1 it brings the new bond Si53–H213.", "With the passivant: No other charge was run, as no form had an orbital at the defect that could take one in that range. This cell can't show a shallow level."], "conventions": "Edges, levels and orbitals count from each functional's own valence edge of Si₀.₅Ge₀.₅, where that layer comes nearest to the bare defect, though a lone interstitial inside that layer counts from the edge at its own place. A built-in field makes that edge vary with depth, which moves any energy that changes the charge. A binding energy is what it takes to remove the passivant, and a reaction energy is negative where passivation gives energy off. An energy at an edge or at mid-gap has the Fermi level there in Si₀.₅Ge₀.₅, and each defect in its lowest held charge. Atoms keep their numbers in the clean stack, added ones follow those, and z runs across the layers. Each near atom is at its periodic image nearest the defect, so a bond may cross the cell's edge. An IAO charge is an atom's charge in our DFT code's intrinsic atomic orbitals.", "band_edges_eV": {"HSE06": {"Si₀.₅Ge₀.₅": {"valence": 0.0, "conduction": 0.93}, "amorphous SiO₂": {"valence": -4.28, "conduction": 3.19}}, "HISS": {"Si₀.₅Ge₀.₅": {"valence": 0.0, "conduction": 1.18}, "amorphous SiO₂": {"valence": -4.83, "conduction": 3.71}}, "TASK": {"Si₀.₅Ge₀.₅": {"valence": 0.0, "conduction": 0.9}, "amorphous SiO₂": {"valence": -4.03, "conduction": 4.47}}, "r²SCAN": {"Si₀.₅Ge₀.₅": {"valence": 0.0, "conduction": 0.6}, "amorphous SiO₂": {"valence": -3.65, "conduction": 2.71}}, "G₀W₀ from HSE06, in the bulk crystal, on HSE06's scale, with no like correction to the defect's levels": {"known_error": "G₀W₀'s edges aren't shown to be better than the hybrids'. It has no vertex terms or vibrations, its gap of Si is 1.41 eV, or 26% over the 1.12 measured at room temperature, and a start from r²SCAN made seven crystals' gaps 6 to 15% narrower.", "Si₀.₅Ge₀.₅": {"valence": -0.55, "conduction": 0.62}}}, "binding_energy_eV": {"against a free H atom": {"with both in charge 0": {"HSE06": 3.04, "HISS": 3.14, "r²SCAN": 3.09}, "at the valence edge": {"HSE06": 3.01, "HISS": 3.01, "r²SCAN": 3.09}, "at mid-gap": {"HSE06": 3.04, "HISS": 3.14, "r²SCAN": 3.09}, "at the conduction edge": {"HSE06": 2.73, "HISS": 2.85, "r²SCAN": 2.86}}, "against interstitial H, as found at one place 8.6 Å into the Si₀.₅Ge₀.₅": {"at the valence edge, where HSE06 gives that the charge +1": {"HSE06": 1.86, "r²SCAN": 2.02}, "at mid-gap, where HSE06 gives that the charge −1": {"HSE06": 2.17, "r²SCAN": 2.08}, "at the conduction edge, where HSE06 gives that the charge −1": {"HSE06": 1.39, "r²SCAN": 1.55}}}, "reaction_energy_at_mid-gap_eV": {"exchanging atoms with H₂ molecules": {"HSE06": -0.78, "HISS": -0.88, "r²SCAN": -0.75}}, "effect on the gap of Si₀.₅Ge₀.₅": {"bare, it has a deep level in the gap; with the passivant, it is neutral across the gap": ["HSE06", "HISS", "r²SCAN"]}, "lowest_held_charges_as_the_Fermi_level_rises_through_that_gap": {"bare": {"HSE06": ["+1", "0", "−1"], "HISS": ["+1", "0", "−1"], "TASK": ["0", "−1"], "r²SCAN": ["0", "−1"]}, "passivated": {"HSE06": ["0"], "HISS": ["0"], "r²SCAN": ["0"]}}, "charge_transition_levels_eV": {"bare": {"+1/0": {"HSE06": 0.03, "HISS": 0.14, "TASK": -0.24, "r²SCAN": -0.22}, "0/−1": {"HSE06": 0.61, "HISS": 0.89, "TASK": 0.51, "r²SCAN": 0.37}}, "passivated": "No deep level was found."}, "agreement_of_the_functionals": {"spread_of_the_binding_energy_at_mid-gap": "0.10 eV, or 3% of HSE06's binding energy", "all_give_the_reaction_with_the_elements_one_sign": true, "all_give_one_effect_on_the_gap": true}, "bare_at_mid-gap_in_HSE06": [{"charge": "0", "net_spin_moment_mu_B": 1, "atoms": [{"atom": "Ge100", "bonds_angstrom": {"Si92": 2.366, "Si97": 2.428, "Ge93": 2.439}, "bond_angles_degrees": [100.7, 109.2, 119.4], "iao_charge": -0.04, "iao_charge_in_the_clean_stack": 0.01}], "largest_move_of_a_host_atom_angstrom": {"within 5 Å": 0.09, "beyond": 0.07}, "hirshfeld_spins": {"Ge100": 0.52}, "hyperfine_couplings_MHz": [{"atom": "Ge100", "isotope": "Ge-73", "isotropic": -144.2, "principal_values": [-197.7, -117.5, -117.4]}, {"atom": "Si83", "isotope": "Si-29", "isotropic": -34.2, "principal_values": [-39.3, -32.4, -31.0]}, {"atom": "Si97", "isotope": "Si-29", "isotropic": -18.9, "principal_values": [-26.8, -15.4, -14.4]}, {"atom": "Ge77", "isotope": "Ge-73", "isotropic": -14.3, "principal_values": [-18.1, -12.5, -12.2]}], "localised_orbitals": [{"eV": -0.28, "spin": "up", "filling": 1.0, "share_on_the_near_atoms": 0.72, "largest_shares": {"Ge100": 0.38, "Ge93": 0.06, "Si92": 0.06}}, {"eV": 1.0, "spin": "down", "filling": 0.0, "share_on_the_near_atoms": 0.65, "largest_shares": {"Ge100": 0.32, "Si92": 0.06, "Ge93": 0.05}}], "included_correction_for_periodic_images_eV": 0.0}], "passivated_in_HSE06": [{"charge": "0", "net_spin_moment_mu_B": 0, "atoms": [{"atom": "Ge100", "bonds_angstrom": {"H107": 1.523, "Si92": 2.359, "Si97": 2.427, "Ge93": 2.439}, "bond_angles_degrees": [101.1, 102.8, 108.3, 109.5, 114.4, 118.6], "iao_charge": 0.01, "iao_charge_in_the_clean_stack": 0.01}, {"atom": "H107", "bonds_angstrom": {"Ge100": 1.523}, "iao_charge": -0.03, "iao_charge_in_the_clean_stack": -0.03}], "distances_across_the_defect_angstrom": {"Ge100–H107": 1.52}, "largest_move_of_a_host_atom_angstrom": {"within 5 Å": 0.0, "beyond": 0.01}, "included_correction_for_periodic_images_eV": 0.0, "near_atoms_angstrom": {"Ge100": [-0.09, 0.19, -0.73], "H107": [0.09, -0.19, 0.73], "Si97": [-1.83, 1.89, -0.62], "Si92": [-1.22, -1.54, -1.86], "Ge93": [1.87, 1.18, -1.78], "O195": [-2.02, 1.79, 1.04], "O183": [0.47, 2.58, 1.21], "O156": [1.26, -0.45, 2.73], "O201": [2.54, -1.62, 0.72], "Si117": [-0.96, 2.59, 1.96], "Si123": [2.7, -0.98, 2.2], "Si99": [-3.02, -2.31, -0.49], "O182": [-2.81, -2.41, 1.15], "O165": [-0.69, 2.06, 3.45], "Ge82": [0.42, 2.62, -3.16], "Si83": [-2.45, -0.18, -3.32], "Si124": [0.47, -1.15, 3.97], "O185": [0.04, -2.64, 3.51], "O203": [-0.83, -0.33, 4.43]}}], "hydrogen's_vibrations_in_r²SCAN": {"charge": "0", "stretches_with_only_that_bond's_atoms_moving_per_cm": [{"bond": "Ge100–H107", "length_angstrom": 1.522, "with_H": {"harmonic": 2159, "anharmonic_fundamental": 2099}, "with_D": {"harmonic": 1538, "anharmonic_fundamental": 1507}}], "harmonic_modes_of_its_H_with_all_other_atoms_held_per_cm": [606, 629, 2148], "their_zero_point_energy_eV": {"H": 0.21, "D": 0.148}}, "run_times": ["r²SCAN relaxation in our DFT code, 36 runs (211 to 213 atoms): 49 to 911 s each on 16 vCPUs (AMD EPYC, AMD EPYC 9755, Intel Xeon).", "search of the defect's forms with the learned potential PET-MAD, 4 runs (211 to 213 atoms): 132 to 270 s each on 16 vCPUs (AMD EPYC, Intel Xeon).", "r²SCAN single point with a search for lower states in our DFT code, 8 runs (211 to 213 atoms): 142 to 417 s each on 16 vCPUs (AMD EPYC, Intel Xeon).", "r²SCAN rough single points on the proposed forms in our DFT code, 11 runs (211 to 213 atoms): 31 to 303 s each on 16 vCPUs (AMD EPYC, Intel Xeon).", "HSE06 relaxation in our DFT code, 8 runs (212 to 213 atoms): 216 to 1,561 s each on 16 vCPUs (AMD EPYC, Intel Xeon).", "HSE06 single point with a search for lower states in our DFT code, 4 runs (212 to 213 atoms): 34 to 37 s each on one H100.", "HSE06 relaxation in our DFT code, 3 runs (211 atoms): 19 to 25 s each on one H200.", "HSE06 single point with a search for lower states in our DFT code, 3 runs (211 atoms): 31 to 44 s each on one H200.", "HISS single point with a search for lower states in our DFT code, 3 runs (211 atoms): 619 to 1,422 s each on 32 vCPUs (Intel Xeon).", "HISS single point with a search for lower states in our DFT code (212 atoms): 56 s on one H200.", "TASK single point with a search for lower states in our DFT code, 4 runs (211 to 212 atoms): 108 to 232 s each on 16 vCPUs (AMD EPYC, Intel Xeon).", "relaxations with a learned potential, and not DFT, 7 runs (212 to 213 atoms): 5 to 9 s each on one shared H100.", "HSE06 single point with a search for lower states in our DFT code (212 atoms): 940 s on 32 vCPUs (Intel Xeon).", "HISS single point with a search for lower states in our DFT code (212 atoms): 47 s on one H100.", "r²SCAN displacements of hydrogen in our DFT code (212 atoms): 498 s on 16 vCPUs (Intel Xeon).", "r²SCAN relaxation in our DFT code, 2 runs (213 atoms): 10 s each on one H100."]}